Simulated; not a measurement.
{"conductor": "Pd2Al3 (D513)", "space_group": "P-3m1 (164)", "shape": "a free-standing wire along [10-10]", "atoms_in_the_bare_cut's_repeat": "Al9Pd6", "nominal_diameter_nm_at_r²SCAN's_lattice": 0.64, "series": ["The wires of Pd2Al3 (D513) along [10-10]"], "about": "The ballistic conductance counts the channels that are open along the current, with the atoms at rest. It's the most that this perfect periodic structure could pass, with ideal contacts, and isn't a resistivity: a real line conducts far less once it's longer than a mean free path, and roughness can scatter its surface's states most.", "method": "Plane-wave PAW DFT in VASP, in r²SCAN, PBEsol, RPBE and PBEsol+SOC, at 450 eV, with the datasets Al and Pd, about 11 Å of vacuum and no dipole correction. The structure is r²SCAN's, and in PBEsol and RPBE it's scaled evenly to that method's own bulk volume, without being relaxed again. PBEsol+SOC adds spin–orbit coupling to PBEsol's converged potential, without further self-consistency. The self-consistent run, which gives the work function, has a Gaussian smearing of 0.06 eV, and k-points that span 60 Å or more. In its fixed potential we took the bands and their slopes at 27 k-points in r²SCAN, on a mesh that is 3 times as fine near the Fermi level. Our own script then continued each level linearly across its cell of that mesh, found the chemical potential at 300 K, and averaged the number of open channels over the electrons' energies. The bulk's values are calculated likewise, along the same direction. The nominal diameter and cross-section are those of a cylinder that holds the conductor's atoms at the bulk's mean volume for an atom. The excess energy is at 0 K, over as much of the bulk crystal as its atoms make. 1 fΩ m² is 10⁻¹⁵ Ω m², and one quantum is 77.5 µS.", "structure_found_by": "Of the round cuts of about this diameter through the crystal, we took the one that breaks the fewest bonds for its girth and keeps near the formula, by a count of bonds and not by DFT. It keeps r²SCAN's bulk lattice along its axis, in the shortest repeat. PBEsol relaxed all its atoms, both as cut and from a shaken start with no symmetry. The shaken one ended 0.024 eV lower, and r²SCAN then relaxed that. Longer repeats and other packings weren't searched, so it needn't be the lowest form, and a real wire might reconstruct or break up. r²SCAN's relaxation has 0.1 eV of smearing, and k-points that span 80 Å or more. With those it also tried a start with parallel moments and one with mixed signs. No moment of 0.1 μB stayed that lowers the cell by 3 meV, so the final runs start with no spin. r²SCAN was also searched again with its final run's settings, from parallel and mixed moments, and the lowest settled state is taken if it's over 3 meV lower, in that method alone and with no further relaxation.", "tests": "Our sums gave free electrons' exact conductance within 1% in one, two and three dimensions, but they can miscount at a node or a small gap, usually upwards, unless the mesh there is very fine. Several metals' bulk conductances are within about 1% of those that a second code, our DFT code, gave by another method, and CoSi's and CuAl2's within 3%. A finer mesh moved most tested bulks' by at most about 1%. In six wires, of Cu, Ru, Mo, NiAl, CoSi and NbAs, a cutoff of 600 eV, 5 Å more vacuum or denser k-points in the self-consistent run moved r²SCAN's conductance by at most 1.3%, its excess energy by 0.2% and its work function by 0.09 eV (2%). Two other settings matter more. ", "lab_check": "The conductance hasn't been checked against measurements. The work functions missed our check, on 24 clean faces of ten elements, in films of 1.5 nm or more, against Derry, Kern and Worth's recommended values (as arXiv:1902.07811 quotes them). On average r²SCAN's were 0.28 eV (5.9%) off, PBEsol's 0.20 eV (4.2%) and RPBE's 0.41 eV (8.7%), mostly too low, where our mark was 5%. Their changes between faces were 38 to 43% off, against a mark of 35%, though about 89% had the right sign.", "doubts": ["Some of these results are doubtful; see the notes after them."], "results": {"r²SCAN": {"ballistic_conductance_along": {"[10-10]": {"in_quanta_of_2e2_over_h": 3.32, "per_area_of_the_cross_section_per_fOhm_m2": 0.789, "the_bulk's_per_fOhm_m2": 0.548, "over_the_bulk's": 1.44, "quanta_with_the_chemical_potential_shifted_by_eV": {"-0.2": 3.72, "-0.1": 3.76, "+0.1": 2.87, "+0.2": 1.96}, "conductivity_over_the_bulk's_if_all_states_had_one_lifetime": 0.762}}, "density_of_states_at_the_chemical_potential_per_eV_and_atom_of_the_conductor": 0.477, "the_bulk's_density_of_states": 0.22, "work_function_eV": 4.3, "excess_energy_eV_per_atom": 1.019, "excess_energy_per_nominal_surface_J_m2": 1.66}, "PBEsol": {"lengths_scaled_by": 0.9976, "ballistic_conductance_along": {"[10-10]": {"in_quanta_of_2e2_over_h": 3.28, "per_area_of_the_cross_section_per_fOhm_m2": 0.783, "the_bulk's_per_fOhm_m2": 0.57, "over_the_bulk's": 1.37, "quanta_with_the_chemical_potential_shifted_by_eV": {"-0.2": 3.76, "-0.1": 4.0, "+0.1": 3.55, "+0.2": 1.67}, "conductivity_over_the_bulk's_if_all_states_had_one_lifetime": 0.766}}, "density_of_states_at_the_chemical_potential_per_eV_and_atom_of_the_conductor": 0.492, "the_bulk's_density_of_states": 0.239, "work_function_eV": 4.28, "excess_energy_eV_per_atom": 1.041, "excess_energy_per_nominal_surface_J_m2": 1.7}, "RPBE": {"lengths_scaled_by": 1.014, "ballistic_conductance_along": {"[10-10]": {"in_quanta_of_2e2_over_h": 3.52, "per_area_of_the_cross_section_per_fOhm_m2": 0.813, "the_bulk's_per_fOhm_m2": 0.56, "over_the_bulk's": 1.45, "quanta_with_the_chemical_potential_shifted_by_eV": {"-0.2": 3.33, "-0.1": 3.89, "+0.1": 3.49, "+0.2": 1.55}, "conductivity_over_the_bulk's_if_all_states_had_one_lifetime": 0.814}}, "density_of_states_at_the_chemical_potential_per_eV_and_atom_of_the_conductor": 0.555, "the_bulk's_density_of_states": 0.251, "work_function_eV": 4.15, "excess_energy_eV_per_atom": 0.811, "excess_energy_per_nominal_surface_J_m2": 1.28}, "PBEsol+SOC": {"lengths_scaled_by": 0.9976, "ballistic_conductance_along": {"[10-10]": {"in_quanta_of_2e2_over_h": 3.1, "per_area_of_the_cross_section_per_fOhm_m2": 0.738, "the_bulk's_per_fOhm_m2": 0.567, "over_the_bulk's": 1.3, "quanta_with_the_chemical_potential_shifted_by_eV": {"-0.2": 3.75, "-0.1": 3.45, "+0.1": 2.95, "+0.2": 1.61}, "conductivity_over_the_bulk's_if_all_states_had_one_lifetime": 0.694}}, "density_of_states_at_the_chemical_potential_per_eV_and_atom_of_the_conductor": 0.506, "the_bulk's_density_of_states": 0.239}}, "agreement_on_the_conductance_per_area": {"[10-10]": {"range_across_methods_as_percent_of_their_mean": 9, "it_is": "above the bulk's in every method"}}, "inside_the_wire": {"about": "In r²SCAN. The shares of the conductance along [10-10] weigh each state by its projections on the atoms' spheres, which favour d orbitals.", "a_bond_joins_atoms_of_the_ideal_cut_within_A": 3.08, "percent_of_the_bulk's_bonds_lost": 35, "mean_change_in_a_bond's_length_percent": 1.4, "widest_distance_across_between_nuclei_A": 4.9, "percent_of_atoms_that_lost_a_bond": 93, "percent_of_the_conductance_on_those": 98}, "structure_in_r²SCAN": {"repeat_A": [[7.3066, 0.0, 0.0]], "currents'_directions": {"[10-10]": [1.0, 0.0, 0.0]}, "atoms_A": [["Al", -0.126, 4.153, 7.676], ["Pd", 4.774, 4.162, 8.48], ["Pd", 2.85, 4.154, 4.938], ["Al", 2.356, 4.151, 8.891], ["Al", 5.372, 4.158, 5.344], ["Al", 3.499, 2.589, 6.831], ["Al", 3.5, 5.722, 6.827], ["Pd", 1.225, 6.168, 8.079], ["Pd", 6.046, 2.184, 6.553], ["Pd", 6.049, 6.127, 6.562], ["Pd", 1.217, 2.14, 8.076], ["Al", 6.095, 2.12, 9.031], ["Al", 6.113, 6.192, 9.043], ["Al", 1.066, 5.705, 5.635], ["Al", 1.065, 2.604, 5.633]]}, "notes_on_the_results": {"doubts": ["An atom moved by 1.5 Å from the ideal cut, so this has partly rebuilt itself, and may no longer have the named faces or the crystal's packing."]}, "run_times": ["r²SCAN relaxation of a bulk crystal, in VASP, 2 runs (5 atoms): 88 to 93 s each on 16 vCPUs (AMD EPYC, Intel Xeon).", "r²SCAN bands of a bulk crystal, in VASP (5 atoms): 320 s on 32 vCPUs (AMD EPYC).", "PBEsol relaxation of a bulk crystal, in VASP, 2 runs (5 atoms): 19 to 89 s each on 16 vCPUs (AMD EPYC).", "PBEsol bands of a bulk crystal, in VASP (5 atoms): 315 s on 32 vCPUs (Intel Xeon).", "RPBE relaxation of a bulk crystal, in VASP, 2 runs (5 atoms): 21 to 83 s each on 16 vCPUs (AMD EPYC).", "RPBE bands of a bulk crystal, in VASP (5 atoms): 164 s on 32 vCPUs (AMD EPYC).", "PBEsol bands with spin–orbit coupling of a bulk crystal, in VASP (5 atoms): 662 s on 32 vCPUs (AMD EPYC).", "PBEsol relaxation of a wire, in VASP, which ended unfinished, 2 runs (15 atoms): 413 to 521 s each on 32 vCPUs (AMD EPYC, Intel Xeon).", "PBEsol relaxation of a wire, in VASP, 2 runs (15 atoms): 145 to 179 s each on 32 vCPUs (AMD EPYC).", "r²SCAN relaxation of a wire, in VASP (15 atoms): 288 s on 32 vCPUs (AMD EPYC).", "r²SCAN single point of a wire, in VASP, 4 runs (15 atoms): 256 to 465 s each on 32 vCPUs (AMD EPYC, Intel Xeon).", "r²SCAN bands of a wire, in VASP (15 atoms): 562 s on 32 vCPUs (Intel Xeon).", "r²SCAN single point of a bulk crystal, in VASP (5 atoms): 588 s on 16 vCPUs (Intel Xeon).", "PBEsol bands of a wire, in VASP (15 atoms): 219 s on 32 vCPUs (Intel Xeon).", "PBEsol single point of a bulk crystal, in VASP (5 atoms): 267 s on 16 vCPUs (Intel Xeon).", "RPBE bands of a wire, in VASP (15 atoms): 244 s on 32 vCPUs (Intel Xeon).", "RPBE single point of a bulk crystal, in VASP (5 atoms): 147 s on 16 vCPUs (AMD EPYC).", "PBEsol bands with spin–orbit coupling of a wire, in VASP (15 atoms): 873 s on 32 vCPUs (Intel Xeon)."]}